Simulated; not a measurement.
{"formula": "CaYAuTe3", "space_group": "Cmcm", "property": "band gap", "method": {"name": "HSE06, without phonons or spin–orbit coupling, but for the values that name the coupling", "program": "dft", "known_error": "In our tests on 150 semiconductors to which it gave 1 to 4 eV, HSE06 missed the measured gap by 0.3 eV on average, and was up to about 1 eV too narrow in ionic ones."}, "notes": ["HSE06's band edges were sought on its k-mesh, at points where the ground state's bands lie at or near their edges, and where its own levels pointed to a narrower gap. So a place that symmetry doesn't fix is usually taken from those bands, and is only rough.", "The change that spin–orbit coupling makes to the gap is from HSE06 made self-consistent with it.", "In our tests on 16 gaps under 4 eV, HSE06 with the coupling was 0.2 eV narrower than measured on average, and it can be 1 eV narrower in an ionic crystal.", "Coordinates of k are in the reciprocal axes of the conventional cell."], "structure": {"cell": {"a": 4.254, "b": 14.389, "c": 11.301}, "sites": [["Ca", "4c", 0, 0.2287, 0.25], ["Y", "4a", 0, 0, 0], ["Au", "4c", 0, 0.5304, 0.25], ["Te", "4c", 0, 0.9028, 0.25], ["Te", "8f", 0, 0.3523, 0.5593]], "relaxed_in": "r²SCAN+rVV10", "starting_structure": "a calculated one from the Alexandria database"}, "values": {"band_gap_eV": 1.19, "gap_type": "indirect", "valence_top_at": "Γ", "conduction_bottom_at": "near k = (0, 0.76, 0)", "least_direct_gap_eV": 1.31, "least_direct_gap_at": "near k = (0, 0.67, 0)", "band_gap_with_spin_orbit_eV": 0.96, "least_direct_gap_with_spin_orbit_eV": 1.1}, "ground_state": {"method": "r²SCAN+rVV10", "program": "dft", "energy_above_hull_meV_per_atom": 51, "band_gap_eV": 0.84, "band_gap_with_spin_orbit_eV": 0.65, "magnetic_order": "none"}, "run_times": {"this_property": ["HSE06 single point with band energies, 3 runs (12 atoms): from 13 s (12 k-points, bands at 2 k-points) to 58 s (81 k-points, bands at 4 k-points) on 16 vCPUs (AMD EPYC), summing to 1.8 min.", "HSE06+SOC single point with band energies (12 atoms, 12 k-points, bands at 2 k-points): 55 s on 32 vCPUs (AMD EPYC).", "Together these used 58 vCPU-minutes."]}}